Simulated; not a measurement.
{"formula": "Hf2InB2", "space_group": "Cmmm", "property": "orbital make-up of the electronic states", "method": {"name": "r²SCAN, with Löwdin's projections of the states", "program": "our DFT code", "known_error": "In our tests on 61 crystals, our DFT code and VASP agreed within 0.05 eV on a centre and 1 point on a share nine times in ten, but another choice of orbitals often changes a share by 10 to 60% of itself, and typically moves a centre by 0.1 eV, or by 0.3 for an early metal's d and 0.7 for a metal's p."}, "notes": ["Our DFT code projects the states on free atoms' orbitals, made orthogonal by Löwdin's method, and our own script averages over energy, so counts and shares are approximate.", "A shell's centre is the mean energy of the middle 80% of its filled states, over all its element's atoms, and its marks are the means around their 10% and 90% points. Its count includes its share of the bonds, so a formally empty shell has one too.", "Energies are from the Fermi level, and states are counted down to −17 eV. A shell may have gaps between its marks, so its centre is a mean and needn't be a level. Weight in a distant band can pull a mark far out, and the centre too.", "Densities of states are of both spins, and are converged to about 5%, except beside narrow peaks and in dips. Those at the Fermi level are averaged over about 0.1 eV, so beside a steep edge they take in its tail.", "The rest of the states lies in shells that aren't named, such as most elements' outer s, or in no orbital, as between the atoms. Most metals' empty p shells aren't projected on, so their neighbours' counts and shares take in part of that weight.", "These states are calculated without spin–orbit coupling, which would split Hf 5d and In 5p."], "structure": {"cell": {"a": 3.114, "b": 14.159, "c": 3.361}, "sites": [["Hf", "4i", 0, 0.1537, 0], ["In", "2c", 0.5, 0, 0.5], ["B", "4j", 0, 0.2755, 0.5]], "relaxed_in": "r²SCAN", "starting_structure": "a calculated one from the Open Quantum Materials Database"}, "values": {"filled_shells": {"Hf 5d": {"electrons_per_atom": 3.0, "centre_eV": -3.04, "lower_mark_eV": -7.9, "upper_mark_eV": -0.7}, "In 5s": {"electrons_per_atom": 1.0, "centre_eV": -6.68, "lower_mark_eV": -8.8, "upper_mark_eV": -3.5}, "In 5p": {"electrons_per_atom": 2.2, "centre_eV": -3.33, "lower_mark_eV": -7.4, "upper_mark_eV": -1.1}, "B 2p": {"electrons_per_atom": 2.5, "centre_eV": -4.53, "lower_mark_eV": -9.0, "upper_mark_eV": -1.8}}, "states_at_the_fermi_level_per_eV_per_atom": 0.29, "mean_states_per_eV_per_atom_in_ranges_from_the_fermi_level": {"−1.5 to 0 eV": 0.32, "−0.3 to 0 eV": 0.27, "0 to 0.3 eV": 0.31, "0 to 1.5 eV": 0.4}, "shares_at_the_fermi_level_percent": {"Hf 5d": 65, "B 2p": 13, "In 5p": 13, "In 5s": 3, "the rest": 6}, "states_at_the_fermi_level_per_eV_per_atom_of_its_element": {"Hf 5d": 0.47, "In 5s": 0.039, "In 5p": 0.19, "B 2p": 0.097}}, "ground_state": {"method": "r²SCAN", "program": "our DFT code", "energy_above_hull_meV_per_atom": 112, "magnetic_order": "none"}, "notes_on_the_results": {"notes": ["Within 1.5 eV of the Fermi level the density of states, per eV and atom and averaged over about 0.1 eV, is highest (0.72) at the upper end of that range. Within 1.5 eV of the Fermi level it is lowest (0.19) at −0.50 eV.", "The remaining notes are on the crystal's structure and ground state.", "The crystal lies 112 meV per atom above another structure of this formula, one from our own calculations in space group P-6m2."]}, "run_times": {"this_property": ["Our DFT code, r²SCAN single point with density of states (5 atoms, 1,584 k-points, 9,680-point k-mesh for the density of states): 23 s on 16 vCPUs (AMD EPYC)."]}}